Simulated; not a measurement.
{"subject": "Diffusion of one Ir adatom on Mo(110)", "series": ["Adatoms on Mo(110), in which the adatom changes", "Ir adatoms on metals' bcc (110) faces, in which the substrate's metal changes"], "substrate": "The cell has Mo₆₄ and one adatom, in 10.89 × 10.89 Å at 109°, and is 22.2 Å high. It was cut from the bcc crystal (a = 3.143 Å in r²SCAN+rVV10), with close-packed rows along x, and its lowest 32 atoms are held. The clean slab was relaxed in each semilocal method, also from one random shake, which found nothing lower by over 0.02 eV. No other reconstruction was tried, whatever the real face does.", "method": {"r²SCAN+rVV10": "Plane-wave PAW in the DFT code, with a cutoff of 570 eV (the middle of a smooth one), 3 × 3 k-points centred on Γ, Gaussian smearing of 0.15 eV extrapolated to zero, and a dipole correction. Sites and saddles were run without spin, unless a test of each found a lower magnetic state. Each site and saddle is converged to 0.03 eV/Å on DFT's own forces, and each saddle's DFT curvature along its path is negative or nearly zero, unless a doubt says otherwise. Forces had an SCF tolerance of 1e-6 eV an atom, which is looser than the default. Each energy had the default, and the program's search for lower electronic states.", "PBEsol": "Converged in the same way at its own lattice constant (-0.4%), with a cutoff of 420 eV. Its points began at r²SCAN+rVV10's, and it had no search of its own for other sites or paths.", "RPBE": "Converged in the same way at its own lattice constant (+1.0%), with a cutoff of 420 eV. Its points began at r²SCAN+rVV10's, and it had no search of its own for other sites or paths.", "search": "The learned potential PET-MAD-S v1.6.0 and then PET-OMAD-S v1.0.0, corrected to this case's 11 r²SCAN+rVV10 points, proposed the structures. From 6 unlike places it found 1 site and traced 2 paths between sites, and 2 exchanges with one surface atom, of which DFT followed the lowest if it came within about 0.6 eV of the hops. Every energy here is DFT's, but which sites a saddle joins, and the stability of each point in other directions, rest on that corrected potential. An exchange that DFT didn't follow can still end far below the adatom's lowest site.", "left_out": "The energies have no zero-point or thermal part, and no spin–orbit coupling. The cell is neutral, and the surface has no defects but those named."}, "known_errors": ["Against 87 measured barriers on flat faces, mostly of metals, r²SCAN+rVV10's median error is 26% (0.08 eV), more often too high than too low, which misses our mark of 20%. Between cases that share an adatom or a substrate and differ by over 0.1 eV, it has the right order in 169 of 186 pairs, with a mean error of 47% of the mean difference. The measurements have errors too, and those of different laboratories sometimes differ severalfold. On the 67 that all three have, the median errors are 25% in r²SCAN+rVV10, 26% in PBEsol and 19% in RPBE.", "Against 26 measured adsorption energies of metal atoms, nearly all on metals, r²SCAN+rVV10's median error is 26% (0.53 eV; always guessing the measured median gives 15%), and it binds too strongly in 21. That misses our mark of 10%.", "A harder search from other starts, begun on another potential, was made for 24 random cases of this sort. It changed none of 31 barriers by over 0.03 eV, and 2 more had a value in only one of the searches. Rearranged structures are only met by chance, and it met one over 0.1 eV below the usual search's lowest in 1 of those cases. In one its lowest site was 1.6 eV (20%) higher.", "In 15 random cases on flat metals, two more layers with a finer k-mesh and more vacuum changed barriers by a mean of 0.01 eV (2% of their mean size) and at most 0.03 eV, and adsorption energies by a mean of 0.04 eV (1% or less of their mean size) and at most 0.14 eV. In 1 case the larger cell gave no barrier. In one more the two cells' lowest sites were unlike structures, 2.8 eV apart.", "In 11 random cases on flat metals, a wider cell changed barriers by a mean of 0.01 eV (3% of their mean size) and at most 0.07 eV, and adsorption energies by a mean of 0.04 eV (1% of their mean size) and at most 0.11 eV. In one more the two cells' lowest sites were unlike structures, 1.1 eV apart."], "meanings": "An adsorption energy is from the clean slab and the free atom, and is negative where the atom binds. A barrier for hopping is the highest saddle on the lowest route that was found from the adatom's lowest site to a copy of it, less that site's energy. A structure counts as rearranged, and not as a site, if an atom of the slab has left its place, or if the adatom lies over 2 Å below where it would touch the slab from above (by covalent radii).", "energies_eV": {"barrier for hopping, in the easiest direction": {"r²SCAN+rVV10": 0.794, "PBEsol": 0.811, "RPBE": 0.726}, "adsorption energy": {"r²SCAN+rVV10": -7.435, "PBEsol": -8.156, "RPBE": -6.699}}, "agreement_between_methods": ["The barrier for hopping spans 0.085 eV among these 3 methods, or 11% of their mean size.", "The adsorption energy spans 1.457 eV among these 3 methods, or 20% of their mean size.", "They agree on the sign of each energy that more than one of them gives."], "rates_per_second": {"about": "At 25, 100, 250 and 400 °C, for crossing one copy of that saddle from the site that its barrier counts from, by transition-state theory with no tunnelling or recrossing. Every method takes r²SCAN+rVV10's prefactors, which treat the adatom alone, on a held slab, as a quantum harmonic oscillator. The prefactors haven't been checked against measurements, and an error of 0.1 eV in a barrier changes a rate 49-fold at 25 °C and 5.6-fold at 400 °C.", "hopping, in the easiest direction": {"prefactor": "1.2e12, 1.2e12, 1.2e12, 1.2e12 (from vibrations of 1.3, 2.8 and 4.9 THz at the site, and 2.9 and 5.0 THz across the saddle)", "r²SCAN+rVV10": "4.6e-2, 2.3e1, 2.7e4, 1.4e6", "PBEsol": "2.4e-2, 1.4e1, 1.9e4, 1.0e6", "RPBE": "6.5e-1, 1.9e2, 1.2e5, 4.5e6", "fastest_over_slowest": "27, 14, 6.6, 4.3"}}, "routes_in_r²SCAN+rVV10": {"barrier for hopping, in the easiest direction": "Routes of this height span the whole plane. On the corrected potential one of them has 1 move, of 2.7 Å, and advances by (0.9, -2.6) Å."}, "sites_and_saddles_in_r²SCAN+rVV10": {"lowest site": {"place": "a long bridge (the lattice's own site)", "nearest_neighbours_A": "2 Mo at 2.42, 2 Mo at 2.80", "height_over_the_clean_slab's_outermost_atom_A": 1.8, "most_displaced_atom_of_the_slab": "Mo, by 0.11 Å", "adatom's_Bader_charge_e": -0.86, "adatom's_Hirshfeld_moment_muB": 0.0, "change_in_the_work_function_eV": -0.17, "atoms_around_the_adatom_A": "Ir 0.00 0.00 0.00; Mo 0.96 1.36 -1.76; Mo -0.96 -1.36 -1.76; Mo 1.80 -1.27 -1.73; Mo -1.80 1.27 -1.73; Mo 0.00 0.00 -3.93"}, "saddle of the hop": {"energy_over_the_lowest_site_eV": 0.794, "place": "a short bridge", "nearest_neighbours_A": "2 Mo at 2.37", "height_over_the_clean_slab's_outermost_atom_A": 1.84, "most_displaced_atom_of_the_slab": "Mo, by 0.14 Å", "adatom's_Bader_charge_e": -0.84, "adatom's_Hirshfeld_moment_muB": 0.0, "change_in_the_work_function_eV": -0.11, "adatom's_rough_share_of_the_motion_along_the_path": 0.94, "atoms_around_the_adatom_A": "Ir 0.00 0.00 0.00; Mo 1.50 0.00 -1.83; Mo -1.50 0.00 -1.83; Mo 0.43 2.54 -1.77; Mo -0.43 -2.54 -1.77; Mo -2.29 2.57 -1.81; Mo 2.29 -2.57 -1.81; Mo -0.45 1.28 -3.97; Mo 0.45 -1.29 -3.97"}}, "clean_surface": {"work_function_eV": {"r²SCAN+rVV10": 4.75, "PBEsol": 4.72, "RPBE": 4.43}, "top_layer's_d_band_centre_from_the_Fermi_level_eV": {"r²SCAN+rVV10": {"Mo": -0.22}}}, "free_atom": {"moment_muB": {"r²SCAN+rVV10": 3.0, "PBEsol": 3.0, "RPBE": 3.0}}, "run_times": ["r²SCAN+rVV10 relaxation of a bulk metal in the DFT code (1 atoms): 9 s on 8 vCPUs (AMD EPYC).", "r²SCAN+rVV10 relaxation of a clean slab (64 atoms): 388 s on 16 vCPUs (AMD EPYC).", "search for sites and paths on the learned potential PET-MAD-S v1.6.0 (65 atoms): 177 s on 8 vCPUs (AMD EPYC).", "r²SCAN+rVV10 single points that steer the search in the DFT code, 3 runs (65 atoms): 98 to 442 s each on 16 vCPUs (AMD EPYC).", "search for sites and paths on the learned potential PET-OMAD-S v1.0.0, corrected to the DFT points so far, 3 runs (65 atoms): 106 to 371 s each on 8 vCPUs (AMD EPYC).", "r²SCAN+rVV10 points that settle a minimum, and its search for lower states, in the DFT code (65 atoms): 622 s on 16 vCPUs (AMD EPYC).", "r²SCAN+rVV10 points that settle a saddle, and its search for lower states, in the DFT code (65 atoms): 1,462 s on 16 vCPUs (AMD EPYC).", "r²SCAN+rVV10 single point of a clean slab, with the search for lower states, in the DFT code (64 atoms): 1,102 s on 16 vCPUs (Intel Xeon).", "r²SCAN+rVV10 states of a free atom in the DFT code (1 atoms): 242 s on 8 vCPUs (AMD EPYC).", "r²SCAN+rVV10 single points for the adatom's vibrations in the DFT code, 2 runs (65 atoms): 256 to 405 s each on 16 vCPUs (AMD EPYC, Intel Xeon).", "PBEsol relaxation of a bulk metal in the DFT code (1 atoms): 7 s on 8 vCPUs (AMD EPYC).", "PBEsol relaxation of a clean slab, 2 runs (64 atoms): 19 to 195 s each on 16 vCPUs (AMD EPYC).", "PBEsol single point of a clean slab, with the search for lower states, in the DFT code (64 atoms): 199 s on 16 vCPUs (AMD EPYC).", "PBEsol states of a free atom in the DFT code (1 atoms): 30 s on 8 vCPUs (AMD EPYC).", "PBEsol points that settle a minimum, and its search for lower states, in the DFT code (65 atoms): 187 s on 16 vCPUs (AMD EPYC).", "PBEsol points that settle a saddle, and its search for lower states, in the DFT code (65 atoms): 265 s on 16 vCPUs (Intel Xeon).", "RPBE relaxation of a bulk metal in the DFT code (1 atoms): 7 s on 8 vCPUs (AMD EPYC).", "RPBE relaxation of a clean slab, 2 runs (64 atoms): 21 to 323 s each on 16 vCPUs (AMD EPYC).", "RPBE single point of a clean slab, with the search for lower states, in the DFT code (64 atoms): 215 s on 16 vCPUs (AMD EPYC).", "RPBE states of a free atom in the DFT code (1 atoms): 49 s on 8 vCPUs (AMD EPYC).", "RPBE points that settle a minimum, and its search for lower states, in the DFT code (65 atoms): 235 s on 16 vCPUs (AMD EPYC).", "RPBE points that settle a saddle, and its search for lower states, in the DFT code (65 atoms): 543 s on 16 vCPUs (Intel Xeon)."]}